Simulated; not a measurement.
{"formula": "Y2InO4Br", "space_group": "Cmcm", "property": "spin–orbit splittings at the band edges", "method": {"name": "r²SCAN with spin–orbit coupling", "program": "dft", "known_error": "In our tests on 11 semiconductors with no atom heavier than tellurium, r²SCAN's split-off energies were typically 5% under the measured ones (in Carrier and Wei, arXiv:cond-mat/0403409), while its gaps are usually too narrow, and its spin splittings have had only one test against measurement (Sakano et al., arXiv:1205.3005)."}, "notes": ["The bands, and so the gap, were made self-consistent with spin–orbit coupling, with no atom moved.", "The crystal has an inversion, which with time reversal keeps every level twofold, so no band's spins are split.", "Coordinates of k are in the reciprocal axes of the conventional cell.", "The remaining notes are on the crystal's structure and ground state.", "The gap in r²SCAN is typically 20 to 30% too narrow, by our tests."], "structure": {"cell": {"a": 4.032, "b": 11.274, "c": 11.635}, "sites": [["Y", "8f", 0, 0.3199, 0.1013], ["In", "4c", 0, 0.6252, 0.25], ["O", "4c", 0, 0.1914, 0.25], ["O", "4c", 0, 0.4439, 0.25], ["O", "8f", 0, 0.2701, 0.5906], ["Br", "4a", 0, 0, 0]], "relaxed_in": "r²SCAN", "starting_structure": "a calculated one, made by putting other elements into a structure from the Materials Project or the Crystallography Open Database and relaxing it with the learned potential PET-OMat"}, "values": {"r²SCAN_gap_without_the_coupling_eV": 3.81, "r²SCAN_gap_with_the_coupling_eV": 3.81, "valence_top_at": "near k = (0.43, 0.01, 0)", "conduction_bottom_at": "Γ", "valence_spin_splitting_meV": 0, "valence_spin_splitting_coefficient_α_eV_Å": 0, "conduction_spin_splitting_meV": 0, "conduction_spin_splitting_coefficient_α_eV_Å": 0}, "ground_state": {"method": "r²SCAN", "program": "dft", "energy_above_hull_meV_per_atom": 28, "magnetic_order": "none"}, "notes_on_the_results": {"notes": ["Without the coupling, neither edge is a threefold level that lies clear of the other bands, so no split-off energy is given."]}, "run_times": {"this_property": ["r²SCAN+SOC single point with band energies (16 atoms, 40 k-points, with a search for the band edges over many further k-points): 15 s on 16 vCPUs (Intel Xeon)."]}}